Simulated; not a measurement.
{"formula": "SrCa2CrF8", "space_group": "Pmmm", "property": "magnetocrystalline anisotropy and orbital moments", "method": {"name": "r²SCAN with spin–orbit coupling, in the projected form, by second variation", "program": "dft", "known_error": "Our tests hardly cover such a crystal, and so don't give its error. r²SCAN has no unique form for spins that can tilt. On 60 random magnets with small cells, in the DFT code but with older PAW data and coarser k-meshes, the spin–orbit part in its multicollinear form, which we trust less, differed from the projected form's by a median of 21%, and had the other sign for 6. In the projected form, second variation came within 10% of self-consistent runs for 56 of the 58 of those that had both."}, "notes": ["Spin–orbit coupling is added to the collinear state by second variation. In r²SCAN the spin moments within atomic spheres are Cr ±3.31 μB. This calculation leaves out the U, so its moments and gap differ from the ground state's. Without spin–orbit coupling, and on a rough k-mesh, the gap is about 1.3 eV.", "None of the insulators with first-row d³ or high-spin d⁵ ions that we set against measurement had a measured anisotropy over 0.3 meV per magnetic atom. Where the calculated one was larger, PBE and r²SCAN have differed by as much as a factor of two or three.", "The anisotropy is for 0 K, and includes the dipolar energy. We haven't tested the orbital moments against measurements.", "The remaining notes are on the crystal's structure and ground state.", "In our tests on five chlorides and bromides, the gap in r²SCAN with a U was up to 1.5 eV too narrow. We have tested no fluoride, whose gap may be several eV too narrow.", "r²SCAN+U can choose the wrong magnetic order, or give one to a crystal that really has none."], "caution": "Some of these results are doubtful; see the notes after them.", "structure": {"cell": {"a": 4.042, "b": 5.463, "c": 7.432}, "sites": [["Sr", "1a", 0, 0, 0], ["Ca", "2t", 0.5, 0.5, 0.2647], ["Cr", "1c", 0, 0, 0.5], ["F", "2o", 0.5, 0.2603, 0], ["F", "2p", 0.5, 0.2459, 0.5], ["F", "4u", 0, 0.2484, 0.2781]], "relaxed_in": "r²SCAN+U (U = 1 eV on Cr)", "starting_structure": "a calculated one from the Alexandria database"}, "values": {"anisotropy_constant_MJ_per_m3": 0.42, "anisotropy_energy_meV_per_magnetic_atom": 0.43, "easy_axis": "a", "hard_axis": "c", "direction_is_clear_of_the_known_error": null, "orbital_moments_μB": {"spins along a": {"Cr": -0.042}, "spins along b": {"Cr": -0.016}}}, "ground_state": {"method": "r²SCAN+U", "program": "dft", "energy_above_hull_meV_per_atom": 79, "magnetic_order": "antiferromagnetic"}, "notes_on_the_results": {"notes": ["In the calculated order, spins are opposed in all of the Cr–Cr pairs at 4.04 Å and in all at 5.46 Å. The real crystal's pattern can be another.", "These values may be far off, even in sign, since it is an insulator whose Cr has 4 of one spin's d orbitals, and none of the other's, over 80% full.", "The easiest direction comes out as a. Spins along b cost 0.43 meV per magnetic atom more, and along c, the hardest, 0.46. The barrier between the first two is K = 0.42 MJ/m³.", "In meV per magnetic atom, the energy along b less that along a is made of +0.46 from spin–orbit coupling in second variation and −0.03 from the dipolar fields between the atoms (without a sample's shape). Half the change in each element's spin–orbit energy is Sr +0.00, Ca +0.00, Cr +0.47, F −0.01. That splits what two elements cause together equally between them, and would add up to the first part if second order were exact.", "Orbital moments are means over a site's atoms, projected on orthogonalised (Löwdin) atomic orbitals, in second variation, and positive where parallel to the atom's spin.", "The dipolar part is summed over the spin density of the run without spin–orbit coupling. It leaves out each atom's field on itself, taking an atom to be all the points that lie nearest to it. With touching spheres as the atoms, it would be −0.01 meV per magnetic atom, in place of −0.03.", "In its projected form, r²SCAN sees the spin density only along the direction that is being tested, so a tilt of the spins away from that direction has no exchange field.", "The finest k-mesh has 360 points, with a smearing of 0.05 eV. The directions are compared by their free energies at that smearing. The PAW data and the cutoff, of 627 eV, are the defaults of the DFT code."]}, "run_times": {"this_property": ["r²SCAN single point (24 atoms, 45 k-points, spin-polarised): 22 s on 4 vCPUs (Intel Xeon).", "NumPy and SciPy, dipolar sum over the spin density: 18 s on 4 vCPUs (Intel Xeon).", "r²SCAN single point with force-theorem magnetic anisotropy, continued from the converged state (24 atoms, 45 k-points, 360-point k-mesh for the non-self-consistent bands, spin-polarised): 6.0 min on 4 vCPUs (Intel Xeon).", "Together these used 27 vCPU-minutes."]}}